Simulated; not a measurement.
{"material": "P6₃/mmc Hf(0001) on Fm-3m Al(111)", "family": "joints between two conductors", "design": {"substrate": "Al", "film": "Hf", "fit": 1}, "method": "One abrupt interface between two stoichiometric slabs in vacuum, at 0 K, with the film strained to the substrate. Indices are on the axes of each space group's standard setting. Each crystal was relaxed beforehand in r²SCAN+rVV10 in VASP. The learned potential PET-MAD ranked its faces and endings, and with D3 chose the arrangement, and but for magnetic metals and some other magnets set the film's thinning and inner displacements and each slab's far face, which DFT holds as they are. r²SCAN+rVV10 in our DFT code (PAW, 480 eV, dipole correction) relaxed up to 6 Å on each side of the interface, and the same atoms of each slab alone, for up to three pairs of endings. The values are those of the pair with the highest work of separation less the cost of its two cuts, which is the potential's less what the bare slabs gain in DFT.", "check_against_measurements": {"summary": "The works were compared with published values for 30 pairs. The 6 pairs of solid elements, whose values rest on estimated surface energies, were 0.27 J/m² off (root mean square), but the 24 of a metal on a carbide, nitride or boride, mostly measured as liquid drops and then raised by 28% (the median by which the solid metals' calculated surface energies exceed their liquids' measured surface tensions), were 1.3 J/m² too high on average, and their differences hardly beat predicting none (1.15 against 1.26 J/m²). The work functions of 41 faces, nearly all of elements, were 0.31 eV off, and 0.11 eV too low on average. Works between other compounds, and the distance, are unchecked. About a fifth of the library was added after this comparison: most of its magnets, ordered alloys and semimetals, every crystal of over 24 atoms, and those with Pr, Nd or a noble gas.", "properties": {"work of separation": {"bar": "missed, with an error in a change of 1.18 J/m², against a bar of 0.45 and 1.44 for predicting no change", "least_change_taken_as_resolved": "1.45 J/m²"}, "contact potential": {"bar": "missed, with an error in a change of 0.41 eV, against a bar of 0.30 and 0.82 for predicting no change", "least_change_taken_as_resolved": "0.45 eV"}}}, "warnings": ["Nothing tests how far the two crystals would react in time, or whether this interface could be grown. Other faces, endings or oxygen contents can give very different values."], "substrate": {"formula": "Al", "space_group": "Fm-3m", "lattice_lengths_A": [3.978, 3.978, 3.978], "face": "(111)", "cells_in_the_ending": 1, "outer_planes_before_relaxing": "Al, Al at 2.3 Å", "bare_work_function_eV": 4.1}, "film": {"formula": "Hf", "space_group": "P6_3/mmc", "lattice_lengths_A": [3.183, 3.183, 5.022], "face": "(0001)", "cells_in_the_ending": 1, "outer_planes_before_relaxing": "Hf, Hf at 2.5 Å", "note": "The lattice lengths are the unstrained crystal's, and the bare levels the strained film's.", "bare_work_function_eV": 4.61}, "fit": "7 cells of Hf(0001) on 9 of Al(111), with [41-50] along [10-1], in 61.7 Å² and 89 atoms; the film is strained by +0.2% and +0.2% in the plane and +0.0% along its normal", "values": {"work_of_separation_J_per_m2": 3.36, "shortest_distance_across_A": 2.72, "contact_potential_eV": 0.51}, "standard_errors": {}, "definitions": {"work_of_separation_J_per_m2": "The energy to part the interface into two relaxed slabs, with the film still strained.", "shortest_distance_across_A": "The shortest distance between an atom of the substrate and one of the film.", "contact_potential_eV": "The film's work function less the substrate's, on the bare faces that join."}, "search": ["the learned potential PET-MAD, with D3's dispersion, relaxed 32 placings, and has a work of separation of 3.60 J/m² for this one", "Hf ends, before relaxing and in one cell of its face, in Hf, Hf at 2.5 Å"], "other_endings": [], "bonding": "shortest distance across 2.72 Å (Hf–Al, the film's atom first); contacts within 1.17 times their covalent radii and 0.7 Å of both atoms' shortest: Hf–Al 38.9 per nm² at 2.72–3.42 Å", "structure": {"cell_A": [[8.438, 0.0, 0.0], [-4.219, 7.308, 0.0], [0.0, 0.0, 38.4]], "symbols": "Al Al Al Al Al Al Al Al Al Al Al Al Al Al Al Al Al Al Al Al Al Al Al Al Al Al Al Al Al Al Al Al Al Al Al Al Al Al Al Al Al Al Al Al Al Al Al Al Al Al Al Al Al Al Hf Hf Hf Hf Hf Hf Hf Hf Hf Hf Hf Hf Hf Hf Hf Hf Hf Hf Hf Hf Hf Hf Hf Hf Hf Hf Hf Hf Hf Hf Hf Hf Hf Hf Hf", "substrate_atoms": 54, "positions_from_the_learned_potential_A": [[1.4, 0.8, 7.26], [0.0, 1.62, 9.57], [0.0, 0.0, 11.87], [1.41, 0.81, 14.17], [-0.0, 1.63, 16.45], [0.16, 0.09, 18.81], [-0.0, 3.24, 7.26], [-1.4, 4.06, 9.57], [-1.41, 2.44, 11.87], [-0.0, 3.25, 14.17], [-1.45, 4.05, 16.44], [7.01, 2.26, 18.81], [-1.41, 5.67, 7.26], [-2.81, 6.49, 9.57], [5.63, 4.87, 11.87], [-1.41, 5.68, 14.17], [-2.8, 6.53, 16.47], [5.39, 5.06, 18.77], [4.22, 0.8, 7.26], [2.81, 1.62, 9.57], [2.81, 0.0, 11.87], [4.22, 0.81, 14.17], [2.82, 1.66, 16.44], [3.11, 0.34, 18.7], [2.81, 3.24, 7.26], [1.41, 4.06, 9.57], [1.41, 2.44, 11.87], [2.81, 3.25, 14.17], [1.37, 4.06, 16.47], [1.25, 2.54, 18.81], [1.4, 5.67, 7.26], [0.0, 6.49, 9.57], [-0.0, 4.87, 11.87], [1.41, 5.68, 14.17], [-0.0, 6.5, 16.42], [-0.46, 4.97, 18.7], [7.03, 0.8, 7.26], [5.63, 1.62, 9.57], [5.63, 0.0, 11.87], [7.03, 0.81, 14.17], [5.64, 1.6, 16.47], [1.55, 6.88, 18.7], [5.62, 3.24, 7.26], [4.22, 4.06, 9.57], [4.22, 2.44, 11.87], [5.63, 3.25, 14.17], [4.21, 4.06, 16.44], [4.48, 2.54, 18.77], [4.22, 5.67, 7.26], [2.81, 6.49, 9.57], [2.81, 4.87, 11.87], [4.22, 5.68, 14.17], [2.84, 6.47, 16.44], [2.75, 4.58, 18.78], [-0.01, 1.63, 31.14], [1.8, 1.28, 28.73], [-0.01, 1.63, 26.17], [1.81, 1.25, 23.65], [-0.01, 1.63, 21.24], [5.42, 0.58, 31.14], [7.22, 0.24, 28.73], [5.41, 0.59, 26.17], [7.18, 0.23, 23.65], [5.33, 0.72, 21.12], [3.61, 5.8, 31.14], [-3.02, 5.46, 28.73], [3.61, 5.81, 26.17], [-3.04, 5.46, 23.66], [3.59, 5.85, 21.12], [-1.82, 6.85, 31.14], [-0.01, 6.5, 28.73], [-1.82, 6.85, 26.17], [-0.02, 6.5, 23.61], [-1.91, 6.71, 21.12], [0.6, 4.76, 31.14], [2.4, 4.41, 28.73], [0.59, 4.76, 26.17], [2.4, 4.4, 23.66], [0.75, 4.76, 21.12], [3.01, 2.67, 31.14], [4.81, 2.32, 28.73], [3.0, 2.68, 26.17], [4.82, 2.34, 23.66], [2.97, 2.64, 21.12], [6.02, 3.72, 31.14], [-0.61, 3.37, 28.73], [6.02, 3.72, 26.17], [-0.61, 3.4, 23.65], [6.05, 3.71, 21.12]], "relaxed_positions_A": [[1.4, 0.8, 7.26], [0.0, 1.62, 9.57], [0.0, 0.0, 11.87], [1.41, 0.81, 14.17], [0.02, 1.6, 16.47], [0.13, 0.03, 18.81], [-0.0, 3.24, 7.26], [-1.4, 4.06, 9.57], [-1.41, 2.44, 11.87], [0.0, 3.25, 14.17], [-1.41, 4.03, 16.45], [7.05, 2.33, 18.81], [-1.41, 5.67, 7.26], [-2.81, 6.49, 9.57], [5.63, 4.87, 11.87], [-1.41, 5.68, 14.17], [-2.77, 6.51, 16.47], [5.49, 5.01, 18.78], [4.22, 0.8, 7.26], [2.81, 1.62, 9.57], [2.81, 0.0, 11.87], [4.22, 0.81, 14.17], [2.85, 1.64, 16.45], [3.1, 0.27, 18.7], [2.81, 3.24, 7.26], [1.41, 4.06, 9.57], [1.41, 2.44, 11.87], [2.81, 3.25, 14.17], [1.41, 4.04, 16.48], [1.35, 2.48, 18.81], [1.4, 5.67, 7.26], [0.0, 6.49, 9.57], [0.0, 4.87, 11.87], [1.41, 5.68, 14.17], [0.03, 6.48, 16.42], [-0.32, 4.92, 18.65], [7.03, 0.8, 7.26], [5.63, 1.62, 9.57], [5.63, 0.0, 11.87], [7.03, 0.81, 14.17], [5.68, 1.58, 16.48], [1.57, 6.96, 18.67], [5.62, 3.24, 7.26], [4.22, 4.06, 9.57], [4.22, 2.44, 11.87], [5.63, 3.25, 14.17], [4.25, 4.04, 16.47], [4.48, 2.49, 18.79], [4.22, 5.67, 7.26], [2.81, 6.49, 9.57], [2.81, 4.87, 11.87], [4.22, 5.68, 14.17], [2.86, 6.45, 16.43], [2.78, 4.63, 18.78], [0.0, 1.62, 31.15], [1.81, 1.27, 28.74], [-0.0, 1.62, 26.18], [1.82, 1.25, 23.66], [0.02, 1.62, 21.25], [5.43, 0.57, 31.15], [7.23, 0.23, 28.74], [5.42, 0.58, 26.18], [7.2, 0.23, 23.66], [5.39, 0.7, 21.17], [3.62, 5.79, 31.15], [-3.01, 5.45, 28.74], [3.62, 5.8, 26.18], [-3.04, 5.45, 23.68], [3.6, 5.84, 21.18], [-1.81, 6.84, 31.15], [0.0, 6.49, 28.74], [-1.81, 6.84, 26.18], [-0.01, 6.49, 23.61], [-1.89, 6.71, 21.17], [0.61, 4.75, 31.15], [2.41, 4.4, 28.74], [0.6, 4.75, 26.18], [2.41, 4.39, 23.68], [0.75, 4.72, 21.15], [3.02, 2.66, 31.15], [4.82, 2.31, 28.74], [3.01, 2.66, 26.18], [4.83, 2.33, 23.69], [3.0, 2.62, 21.18], [6.03, 3.7, 31.15], [-0.6, 3.36, 28.74], [6.03, 3.71, 26.18], [-0.59, 3.39, 23.66], [6.08, 3.69, 21.2]], "largest_force_eV_per_A": 0.023}, "run_times": ["structure search with the learned potential PET-MAD and D3 (89 atoms): 124 s on 16 vCPUs (AMD EPYC).", "r²SCAN+rVV10 relaxation of a slab in our DFT code, 3 runs (35 to 89 atoms): 17 to 109 s each on 16 vCPUs (AMD EPYC).", "r²SCAN+rVV10 single point of a slab in our DFT code, 3 runs (35 to 89 atoms): 11 to 111 s each on 16 vCPUs (AMD EPYC)."]}